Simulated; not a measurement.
{"formula": "Rb3Ca2H7", "space_group": "I4/mmm", "property": "orbital make-up of the electronic states", "method": {"name": "r²SCAN, with Löwdin's projections of the states", "program": "our DFT code", "known_error": "In our tests on 61 crystals, our DFT code and VASP agreed within 0.05 eV on a centre and 1 point on a share nine times in ten, but another choice of orbitals often changes a share by 10 to 60% of itself, and typically moves a centre by 0.1 eV, or by 0.3 for an early metal's d and 0.7 for a metal's p."}, "notes": ["Our DFT code projects the states on free atoms' orbitals, made orthogonal by Löwdin's method, and our own script averages over energy, so counts and shares are approximate.", "A shell's centre is the mean energy of the middle 80% of its filled states, over all its element's atoms, and its marks are the means around their 10% and 90% points. Its count includes its share of the bonds, so a formally empty shell has one too.", "Energies are from the valence-band top, and states are counted down to −12 eV, or −17 for Rb 4p. A shell may have gaps between its marks, so its centre is a mean and needn't be a level. Weight in a distant band can pull a mark far out, and the centre too.", "The shares of the highest filled and the lowest empty state are means over any states that are degenerate with them. Those within 0.3 eV can differ, since a flatter band nearby can outweigh that state.", "The rest of the states lies in shells that aren't named, such as most elements' outer s, or in no orbital, as between the atoms. Most metals' empty p shells aren't projected on, so their neighbours' counts and shares take in part of that weight.", "The empty d shell of Ca is projected on for the shares, and not for the counts.", "The d shell of Ca is wide enough to take in part of the neighbours' states, so its weight in the filled states can be too high.", "These states are calculated without spin–orbit coupling, which would split Rb 4p.", "The remaining notes are on the crystal's structure and ground state.", "The gap in r²SCAN is typically 20 to 30% too narrow, by our tests."], "structure": {"cell": {"a": 4.498, "c": 23.778}, "sites": [["Rb", "2a", 0, 0, 0], ["Rb", "4e", 0, 0, 0.1862], ["Ca", "4e", 0, 0, 0.4045], ["H", "2b", 0, 0, 0.5], ["H", "4e", 0, 0, 0.3081], ["H", "8g", 0, 0.5, 0.0949]], "relaxed_in": "r²SCAN", "starting_structure": "a calculated one, made by putting other elements into a structure from the Materials Project or the Crystallography Open Database and relaxing it with the learned potential PET-OMat"}, "values": {"filled_shells": {"Rb 4p": {"electrons_per_atom": 6.0, "centre_eV": -10.0, "lower_mark_eV": -10.1, "upper_mark_eV": -9.9}, "H 1s": {"electrons_per_atom": 1.6, "centre_eV": -0.59, "lower_mark_eV": -1.7, "upper_mark_eV": -0.1}}, "shares_within_0.3_eV_of_the_valence_band_top_percent": {"H 1s": 84, "Ca 3d": 8, "the rest": 8}, "shares_within_0.3_eV_of_the_conduction_band_bottom_percent": {"Ca 3d": 65, "H 1s": 2, "the rest": 33}, "shares_of_the_highest_filled_state_percent": {"H 1s": 92, "Ca 3d": 2, "the rest": 5}, "shares_of_the_lowest_empty_state_percent": {"Ca 3d": 61, "H 1s": 1, "the rest": 38}}, "ground_state": {"method": "r²SCAN", "program": "our DFT code", "energy_above_hull_meV_per_atom": 6, "magnetic_order": "none"}, "notes_on_the_results": {"notes": ["The highest energy at which Rb 4p holds most of the states is −9.82 eV, and the next band begins 7.00 eV above that."]}, "run_times": {"this_property": ["Our DFT code, r²SCAN single point with density of states, 2 runs (12 atoms, 6×6×6 k-mesh, 13×13×13 k-mesh for the density of states): 8 to 16 s each on 16 vCPUs.", "Of these, the runs added for the analysis of the shells (methods run: r²SCAN) used 4.3 vCPU-minutes.", "Of these, the runs added for the analysis of the band edges (methods run: r²SCAN) used 2.1 vCPU-minutes.", "A calculation may also rest on runs that weren't added for it."]}}